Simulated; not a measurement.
{"formula": "Tl3Ce2SnS6", "space_group": "C2/m", "property": "relaxed structure and formation energy", "method": {"name": "r²SCAN+rVV10", "program": "our DFT code", "known_error": "On compounds with a large volume per atom in our tests, it missed measured formation enthalpies by 0.06 eV per atom and volumes by 1.7% on average. Its competing phases and elements may have used any of our builds. Put on one zero, their energies agreed within 0.13 meV per atom in nine of ten, but about one magnetic run in fifty ended in another state."}, "notes": ["A learned potential took the relaxation's first steps, and DFT finished it. No distortion of lower symmetry was looked for, except any that an order of spins or orbitals brings, so the crystal may be unstable against one.", "The values with spin–orbit coupling rest on a further run, with no atom moved and the spins started along c. All the others leave it out. In our tests on six compounds, our DFT code and VASP differed by 0.01 eV per atom on average in the coupling's effect on the formation energy.", "The hull is built from a list of measured and predicted phases of these elements, in the same method. Most of those were relaxed by a learned potential and then loosely by DFT, which in a few left the potential's cell as it was.", "Without spin–orbit coupling, which lowers free atoms of Tl, Pb, Bi and Po, the cohesive energy is too high.", "The states at the Fermi level are averaged over about 0.1 eV.", "A label such as Tl1 counts that element's sites, in the structure's order.", "The formation energy is relative to hcp Tl, fcc Ce, grey Sn and orthorhombic S₈.", "Our list of phases has no other structure of this formula, so none was compared.", "r²SCAN leaves the 4f electron of trivalent Ce at the Fermi level, which can make an insulator a metal. A partly filled 4f shell has several states in r²SCAN, and a calculation can end in one that is up to 0.1 eV per atom above the lowest.", "r²SCAN+rVV10 can give a metal moments that are too large, or that the real one lacks, and can choose the wrong order.", "The moment on Ce is the spin alone, without the orbital moment, which opposes the spin and is usually larger."], "caution": "Some of these results are doubtful; see the notes after them.", "values": {"formation_energy_eV_per_atom": -1.278, "energy_above_hull_meV_per_atom": 16, "cohesive_energy_eV_per_atom": 4.42, "band_gap_eV": 0.0, "states_at_fermi_level_per_eV_per_atom": 0.89, "unenhanced_sommerfeld_coefficient_mJ_per_K2_per_mol_of_atoms": 2.11, "density_g_per_cm3": 6.14, "volume_Å3_per_atom": 27.16, "magnetic_order": "antiferromagnetic", "kind_of_order_is_decided_in_this_method": false, "net_moment_μB_per_formula_unit": 0.0, "formation_energy_with_spin_orbit_eV_per_atom": -1.239, "band_gap_with_spin_orbit_eV": 0.0, "states_at_fermi_level_with_spin_orbit_per_eV_per_atom": 0.89, "dimensions_of_bonding": 3, "is_polar": false, "nearest_neighbours_Å": {"Ce–S": 2.78, "Sn–S": 2.88, "Tl–S": 3.17}, "neighbours": {"Tl1": "6 S (2 at 3.17 and 4 at 3.25 Å) [TlS₆ octahedron, angles 79 to 101°]", "Tl2": "6 S (2 at 3.18 and 4 at 3.24 Å) [TlS₆ octahedron, angles 79 to 103°]", "Ce": "6 S (2 at 2.78 and 4 at 2.79 Å) [CeS₆ octahedron, angles 83 to 94°]", "Sn": "6 S (2 at 2.88 and 4 at 2.90 Å) [SnS₆ octahedron, angles 84 to 96°]", "S1": "2 Ce at 2.78 Å, 1 Sn at 2.88 Å and 3 Tl (1 at 3.17 and 2 at 3.24 Å)", "S2": "2 Ce at 2.79 Å, 1 Sn at 2.90 Å and 3 Tl (1 at 3.18, 1 at 3.24 and 1 at 3.25 Å)"}, "lowest_mixture_of_other_formulas": [{"formula": "TlCeS2", "space_group": "R-3m", "share_of_atoms": 0.333, "formation_energy_eV_per_atom": -1.677, "structure_is_by_analogy": true}, {"formula": "Tl4SnS4", "space_group": "P2_1/c", "share_of_atoms": 0.25, "formation_energy_eV_per_atom": -0.499, "structure_is_from": "the Materials Project"}, {"formula": "Ce3S5", "space_group": "Pnma", "share_of_atoms": 0.222, "formation_energy_eV_per_atom": -2.321, "structure_is_by_analogy": true}, {"formula": "Tl2Sn2S3", "space_group": "C2/c", "share_of_atoms": 0.194, "formation_energy_eV_per_atom": -0.486, "structure_is_from": "the Materials Project"}], "energy_above_that_mixture_meV_per_atom": 16}, "structure": {"cell": {"a": 7.184, "b": 12.413, "c": 7.685, "beta": 107.98}, "sites": [["Tl", "2a", 0, 0, 0], ["Tl", "4g", 0, 0.3377, 0], ["Ce", "4h", 0, 0.1671, 0.5], ["Sn", "2d", 0, 0.5, 0.5], ["S", "4i", 0.222, 0, 0.7013], ["S", "8j", 0.2416, 0.3273, 0.7068]], "relaxed_in": "r²SCAN+rVV10", "before_relaxation": {"source": "a calculated one from the Alexandria database", "space_group": "C2/m", "cell": {"a": 7.26, "b": 12.552, "c": 7.766, "beta": 108.01}, "sites": [["Tl", "2a", 0, 0, 0], ["Tl", "4g", 0, 0.3369, 0], ["Ce", "4h", 0, 0.167, 0.5], ["Sn", "2d", 0, 0.5, 0.5], ["S", "4i", 0.2193, 0, 0.6989], ["S", "8j", 0.2415, 0.3263, 0.7036]]}}, "notes_on_the_results": {"notes": ["Through its 6 S, each Tl shares edges with 6 Tl, 4 Ce and 2 Sn, and corners with 4 Ce and 2 Sn. Through its 6 S, Ce shares edges with 6 Tl, 3 Ce and 3 Sn, and corners with 6 Tl. Through its 6 S, Sn shares edges with 6 Tl and 6 Ce, and corners with 6 Tl.", "The magnetic order is undecided, since the states that were compared may fill their orbitals differently.", "Any gap is under 0.05 eV. Its Fermi level lies less than 0.1 eV below a gap of about 0.6 eV, with 2 holes between them for every 24 atoms."]}, "run_times": {"relaxation_and_ground_state": ["The learned potential PET-MAD, first guess at the structure, which DFT may not use (12 atoms): 8 s on 4 vCPUs (AMD EPYC).", "Our DFT code, r²SCAN+rVV10 single point (12 atoms, 30 k-points, spin-polarised): 28 s on 4 vCPUs (Intel Xeon).", "Our DFT code, r²SCAN+rVV10 single point, 16 runs (light settings): from 10 s (24 atoms, 80 k-points, spin-polarised) to 2.2 min (24 atoms, 90 k-points, spin-polarised) on 16 vCPUs, summing to 9.5 min.", "Our DFT code, r²SCAN+rVV10 relaxation, 4 runs (spin-polarised): from 33 s (12 atoms, 5×5×5 k-mesh, 6 steps) to 83 s (12 atoms, 294 k-points, 4 steps) on 16 vCPUs, summing to 4.2 min.", "Our DFT code, r²SCAN+rVV10 single point with band energies (24 atoms, 144 k-points, bands at 229 k-points, spin-polarised): 3.8 min on 16 vCPUs (Intel Xeon).", "Our DFT code, r²SCAN+rVV10 single point with density of states (24 atoms, 32 k-points, 256-point k-mesh for the density of states, spin-polarised): 92 s on 16 vCPUs (Intel Xeon).", "Our DFT code, r²SCAN+rVV10+SOC single point with density of states (24 atoms, 32 k-points, 256-point k-mesh for the density of states): 4.0 min on 16 vCPUs (Intel Xeon).", "Together these used 6.2 vCPU-hours."]}}